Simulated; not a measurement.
{"formula": "KFeVS3", "space_group": "P2_1/m", "property": "band gap", "method": {"name": "HSE06, without phonons or spin–orbit coupling", "program": "dft", "known_error": "In our tests on 44 magnetic insulators of 3d metals, HSE06 missed the measured gap, mostly an edge of absorption, by 0.7 eV on average, and was usually too wide."}, "notes": ["Whether the gap is direct is judged in the zone of the magnetic cell, which is twice as large as the crystal's primitive cell and folds its bands.", "HSE06 can open a false gap in a magnetic chalcogenide, pnictide or intermetallic compound of V, Cr, Fe, Co or Ni that is really a metal, or make a real gap far too wide: in one of our tests three times the measured one.", "The remaining notes are on the crystal's structure and ground state.", "r²SCAN's large moments can open a gap in a chalcogenide or pnictide of Fe, Co or Ni that is really a metal, as FeSe is, though a real gap may also be over twice as wide.", "r²SCAN can choose the wrong magnetic order, or give one to a crystal that really has none."], "values": {"band_gap_eV": 1.55, "gap_type": "indirect", "least_direct_gap_eV": 1.71}, "structure": {"cell": {"a": 8.118, "b": 3.656, "c": 9.425, "beta": 116.68}, "sites": [["K", "2e", 0.0034, 0.25, 0.2437], ["Fe", "2e", 0.531, 0.25, 0.6247], ["V", "2e", 0.4656, 0.25, 0.1547], ["S", "2e", 0.3414, 0.25, 0.864], ["S", "2e", 0.6678, 0.25, 0.453], ["S", "2e", 0.7499, 0.25, 0.8694]], "relaxed_in": "r²SCAN", "starting_structure": "a calculated one from the Open Quantum Materials Database"}, "ground_state": {"method": "r²SCAN", "program": "dft", "energy_above_hull_meV_per_atom": 18, "band_gap_eV": 0.33, "magnetic_order": "antiferromagnetic"}, "notes_on_the_results": {"notes": ["HSE06 was started in more than one way, since it can stay in whichever state of an open shell it begins with.", "The run that is given began from a filling of the orbitals that a search in PBEsol+U had found, with a U on the d or f orbitals in its semilocal first stage alone.", "It ends 6.8 meV per atom below the state that HSE06 reaches from r²SCAN's moments alone, on the same structure.", "Its orbitals have less symmetry than the structure, which wasn't relaxed in that state.", "A distortion would probably widen the gap, and an edge may lie at only some of the k-points that the structure makes equivalent."]}, "run_times": {"this_property": ["HSE06 single point with band energies (24 atoms, 18 k-points, bands at 10 k-points, spin-polarised): 48 s on 16 vCPUs (AMD EPYC).", "PBEsol+U single point (24 atoms, 8 k-points, spin-polarised): 48 s on 4 vCPUs (Intel Xeon).", "PBEsol+U single point, 6 runs (24 atoms, 8 k-points, spin-polarised): 15 s to 2.3 min each on 16 vCPUs (Intel Xeon), summing to 5.1 min.", "PBEsol+U search for the lowest filling of the orbitals (24 atoms, 8 k-points, spin-polarised, light settings): 5.4 min on 4 vCPUs (Intel Xeon).", "PBEsol+U single point (24 atoms, 8 k-points, spin-polarised): 9 s on 16 vCPUs (Intel Xeon).", "HSE06 single point with band energies, 2 runs (24 atoms, 18 k-points, spin-polarised): 36 min (bands at 2 k-points) and 55 min (bands at 10 k-points) on 16 vCPUs (Intel Xeon).", "Together these used 26 vCPU-hours."]}}